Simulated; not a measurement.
{"formula": "Pb2TmSbO6", "space_group": "R-3", "property": "band gap", "method": {"name": "HSE06, without phonons or spin–orbit coupling, but for the values that name the coupling", "program": "Our DFT code (and our DFT code for the ground state's spin–orbit coupling)", "known_error": "In our tests on 56 compounds of Tl, Pb or Bi, HSE06 without spin–orbit coupling missed the measured gap by 0.5 eV on average, and was usually too wide."}, "notes": ["Real 4f levels can lie within the gap, and absorb light below it.", "In our tests on 16 gaps under 4 eV, HSE06 with the coupling was 0.2 eV narrower than measured on average, and it can be 1 eV narrower in an ionic crystal.", "Coordinates of k are in the reciprocal axes of the conventional cell.", "The remaining notes are on the crystal's structure and ground state.", "Tm is calculated as trivalent, with its 4f electrons held in the core, so their moment and levels are left out. Its PAW file is pslibrary's, regenerated with an added f projector that was set by agreement with VASP.", "Tm's empty 4f level may really lie below the conduction band, and narrow the gap."], "structure": {"cell": {"a": 5.887, "c": 14.068}, "sites": [["Pb", "6c", 0, 0, 0.2615], ["Tm", "3a", 0, 0, 0], ["Sb", "3b", 0, 0, 0.5], ["O", "18f", 0.0266, 0.4532, 0.2504]], "relaxed_in": "r²SCAN", "starting_structure": "a calculated one from the Materials Project"}, "values": {"band_gap_eV": 3.99, "gap_type": "direct", "valence_top_at": "zone-boundary point k = (0, 0.5, 1)", "conduction_bottom_at": "zone-boundary point k = (0, 0.5, 1)", "least_direct_gap_eV": 3.99, "band_gap_with_spin_orbit_eV": 3.68, "least_direct_gap_with_spin_orbit_eV": 3.68}, "ground_state": {"method": "r²SCAN", "program": "Our DFT code, and our DFT code for spin–orbit coupling", "energy_above_hull_meV_per_atom": 24, "band_gap_eV": 3.34, "band_gap_with_spin_orbit_eV": 3.03, "magnetic_order_without_4f_moments": "none"}, "notes_on_the_results": {"notes": ["The gap with spin–orbit coupling is HSE06's, less the 0.31 eV that the coupling takes from the gap in r²SCAN on this structure. That is only an estimate. The least direct gap with it is estimated in the same way. HSE06 itself wasn't run with the coupling, which the build that ran it can't add with 4f electrons in the core.", "The remaining notes are on the crystal's structure and ground state.", "Another structure of this formula, one from the Materials Project in space group C2/c, lies 7 meV per atom below the crystal.", "The earlier builds can't add it with PAW files that hold 4f electrons in the core. The two runs' gaps are 3.03 eV with the coupling and 3.34 eV without it, and the gap that is given adds that change to the ground state's own."]}, "run_times": {"this_property": ["Our DFT code, HSE06 single point with band energies (10 atoms, 50 k-points, bands at 1 k-point): 28 s on 16 vCPUs (AMD EPYC)."]}}